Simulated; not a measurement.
{"formula": "FeNi4Zn5", "space_group": "P4/mmm", "property": "altermagnetism and spin splitting", "method": {"name": "r²SCAN", "program": "dft", "known_error": "Its classing of a given order agreed with a second analysis for all 137 antiferromagnets in our tests, so it is as sure as the calculated order and structure."}, "notes": ["The remaining notes are on the crystal's structure and ground state.", "r²SCAN puts the magnetic metals Cr, Fe and Co too low in energy beside many of their compounds, so one that has been made can seem unstable, most of all where that element is among its competing phases.", "r²SCAN can give a metal moments that are too large, or that the real one lacks, and can choose the wrong order."], "caution": "The crystal's structure or ground state is in some doubt; see the notes after the results.", "values": {"is_altermagnet": false, "largest_spin_moment_within_a_sphere_μB": 2.81}, "structure": {"cell": {"a": 2.661, "c": 16.643}, "sites": [["Fe", "1a", 0, 0, 0], ["Ni", "2g", 0, 0, 0.2074], ["Ni", "2g", 0, 0, 0.4026], ["Zn", "1d", 0.5, 0.5, 0.5], ["Zn", "2h", 0.5, 0.5, 0.1097], ["Zn", "2h", 0.5, 0.5, 0.305]], "relaxed_in": "r²SCAN", "starting_structure": "a calculated one from the Alexandria database"}, "ground_state": {"method": "r²SCAN", "program": "dft", "energy_above_hull_meV_per_atom": 26, "magnetic_order": "antiferromagnetic", "kind_of_order_is_decided_in_this_method": false}, "notes_on_the_results": {"notes": ["In the calculated order, spins are parallel out to 16.19 Å, and opposed in all of the Fe–Fe pairs at 16.64 Å and in none at 16.83 Å. The real crystal's pattern can be another.", "It isn't an altermagnet, since a translation takes one spin's atoms to the other's, which makes the two spins' bands the same at every k-point. None of the orders that were searched is one.", "The remaining notes are on the crystal's structure and ground state.", "The magnetic order is undecided, since the lowest states are too close to rank with confidence."]}}